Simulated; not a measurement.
{"formula": "PaTcIn", "space_group": "C2/m", "property": "relaxed structure and formation energy", "method": {"name": "r²SCAN", "program": "dft", "known_error": "On compounds of Pa to Cm in our tests, with or without rVV10, it missed over 50 measured formation enthalpies by 0.07 to 0.08 eV per atom and 147 volumes by 2.2% on average. Its competing phases and elements may have used any of our builds. Put on one zero, their energies agreed within 0.13 meV per atom in nine of ten, but about one magnetic run in fifty ended in another state."}, "notes": ["A learned potential took the relaxation's first steps, and DFT finished it. No distortion of lower symmetry was looked for, except any that an order of spins or orbitals brings, so the crystal may be unstable against one.", "The values with spin–orbit coupling rest on a further run, with no atom moved. All the others leave it out. With Pa to Cm we haven't tested the coupling's effect on the formation energy against measurement, and it can differ much between functionals and between programs.", "The hull is built from a list of measured and predicted phases of these elements, in the same method. Most of those were relaxed by a learned potential and then loosely by DFT, which in a few left the potential's cell as it was.", "In our tests the cohesive energies of 22 transition metals missed by 0.4 eV per atom on average, and a compound carries its elements' errors in proportion.", "In our tests the cohesive energies of Th to Cm missed by up to 1 eV per atom.", "The density takes Tc's mass number as 98.", "The states at the Fermi level are averaged over about 0.1 eV.", "Our list of phases has no other structure of this formula, so none was compared.", "Few compounds of Pa have been made, so a missing competing phase is likelier than usual.", "DFT can miss strong correlation in the 5f bands of protactinium, so the real states at the Fermi level may be quite different."], "values": {"formation_energy_eV_per_atom": -0.375, "energy_above_hull_meV_per_atom": 0, "cohesive_energy_eV_per_atom": 5.39, "band_gap_eV": 0.0, "states_at_fermi_level_per_eV_per_atom": 0.57, "unenhanced_sommerfeld_coefficient_mJ_per_K2_per_mol_of_atoms": 1.34, "density_g_per_cm3": 11.12, "volume_Å3_per_atom": 22.09, "magnetic_order": "none", "formation_energy_with_spin_orbit_eV_per_atom": -0.371, "band_gap_with_spin_orbit_eV": 0.0, "states_at_fermi_level_with_spin_orbit_per_eV_per_atom": 0.56, "dimensions_of_bonding": 3, "is_polar": false, "nearest_neighbours_Å": {"Pa–Tc": 2.34, "Tc–In": 2.77}, "neighbours": {"Pa": "5 Tc (1 at 2.34, 1 at 2.71 and 3 at 3.35 to 3.58 Å, the nearest two 151° apart), 7 In at 3.38 to 3.56 Å and 4 Pa (2 at 3.69, 1 at 3.78 and 1 at 3.89 Å)", "Tc": "4 Pa (1 at 2.34, 1 at 2.71 and 2 at 3.35 Å), 3 In (2 at 2.77 and 1 at 2.83 Å) and 2 Tc at 3.13 Å", "In": "3 Tc (2 at 2.77 and 1 at 2.83 Å), 2 In at 2.96 and 2.98 Å and 7 Pa at 3.38 to 3.56 Å"}, "lowest_mixture_of_other_formulas": [{"formula": "PaIn3", "space_group": "Pm-3m", "share_of_atoms": 0.444, "formation_energy_eV_per_atom": -0.252, "structure_is_from": "the Materials Project"}, {"formula": "PaTc2", "space_group": "C222_1", "share_of_atoms": 0.333, "formation_energy_eV_per_atom": -0.234, "structure_is_by_analogy": true}, {"formula": "PaTc", "space_group": "Cmcm", "share_of_atoms": 0.222, "formation_energy_eV_per_atom": -0.32, "structure_is_from": "OQMD"}], "energy_above_that_mixture_meV_per_atom": -114}, "structure": {"cell": {"a": 11.401, "b": 4.919, "c": 4.897, "beta": 105.19}, "sites": [["Pa", "4i", 0.1341, 0, 0.3231], ["Tc", "4i", 0.1905, 0, 0.8179], ["In", "4i", 0.4236, 0, 0.202]], "relaxed_in": "r²SCAN", "before_relaxation": {"source": "a calculated one from the Alexandria database", "space_group": "C2/m", "cell": {"a": 11.222, "b": 4.928, "c": 4.937, "beta": 102.19}, "sites": [["Pa", "4i", 0.1331, 0, 0.3135], ["Tc", "4i", 0.1911, 0, 0.8431], ["In", "4i", 0.4246, 0, 0.2156]]}}, "notes_on_the_results": {"notes": ["The formation energy is relative to tetragonal Pa, hcp Tc and tetragonal In.", "The relaxed crystal is itself among the listed phases, one from Alexandria.", "Technetium and protactinium have no stable isotopes, so this crystal is radioactive.", "No lower state came from starting with parallel or opposed spins."]}, "run_times": {"relaxation_and_ground_state": ["The learned potential PET-MAD, first guess at the structure, which DFT may not use (6 atoms): 14 s on 4 vCPUs (AMD EPYC).", "r²SCAN single point, 8 runs (6 atoms): from 9 s (240 k-points, light settings) to 31 s (672 k-points) on 4 vCPUs (Intel Xeon), summing to 2.5 min.", "r²SCAN single point, 4 runs (12 atoms, 120 k-points, spin-polarised, light settings): 6 to 15 s each on 16 vCPUs, summing to 43 s.", "r²SCAN relaxation (6 atoms, 320 k-points, 10 steps): 24 s on 16 vCPUs (Intel Xeon).", "r²SCAN single point with band energies (6 atoms, 360 k-points, bands at 501 k-points): 14 s on 16 vCPUs (Intel Xeon).", "r²SCAN single point with density of states (6 atoms, 162 k-points, 1,296-point k-mesh for the density of states): 5 s on 16 vCPUs (AMD EPYC).", "r²SCAN+SOC single point with density of states (6 atoms, 162 k-points, 1,296-point k-mesh for the density of states): 16 s on 16 vCPUs (AMD EPYC).", "Together these used 38 vCPU-minutes."]}}